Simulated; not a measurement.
{"formula": "BiSbTe3", "space_group": "P2/m", "property": "a dopant's or impurity's charge states, levels and formation energy", "of": {"defect": "Si on Bi's site"}, "series": ["Guests on Bi's site in BiSbTe3 (P2/m)", "Si on Bi's site in different crystals"], "results": {"r²SCAN+rVV10": {"method": {"name": "r²SCAN+rVV10 supercell at one k-point, searched from several starting structures in PBEsol, corrected for its size, and set against HSE06's band edges, with the energies of the states that are stable or nearly so from a larger supercell of 100 atoms at four k-points", "program": "VASP 6.6.1 for the supercells and the alignment of the band edges, and our DFT code for the host's permittivities, gap in HSE06 and competing phases, with our own scripts for the search, the relaxations and the size correction", "known_error": "As it's run here, 23 levels of single acceptors were 0.20 eV from measured ones on average, or 48% of their mean depth, and mostly too deep. It gave no value for 1 more, which may be the harder ones. For impurities of all sorts it missed our pass mark in Ge, since it lacked over a fifth of the levels and it often mistook the change from one guest to another: 29 levels were 24% of the gap off on average, and mostly too high. The tests of the method as it's run here weren't blind: the calculation, and our rules for which values count, were refined after results on those cases had been seen, though nothing was fitted to them. With earlier builds and no larger supercell, a blind test missed our pass mark on 15 acceptors, whose depths were 0.20 eV from measured ones on average (75% of the mean depth), and mostly too large. Formation energies were checked only for 8 interstitial 3d metals in Si, and were 0.43 eV (16%) from measured ones on average, and mostly too low.", "formation_energies": "They are VASP's, all raised by 0.01 eV, which is our DFT code's difference from it on single points at a charge of −1, each with its own elements. That is because VASP's PAW files here are lighter."}, "values": {"host_band_gap_in_HSE06_eV": 0.6, "stable_charges": [1, -1], "further_charges_may_be_stable": true, "transition_levels": [{"charges": "+1/-1", "above_valence_band_eV": 0.07, "below_conduction_band_eV": 0.54}], "formation_energy_with_fermi_level_at_valence_band_top_eV": {"+1": 1.03, "-1": 1.16}, "formation_energy_with_fermi_level_in_mid_gap_eV": 0.85, "growth_for_these_energies": {"favours_the_defect": "most", "chemical_potentials_from_elements_at_0_K_eV": {"Si": -0.42, "Bi": -0.67}, "in_equilibrium_with": ["solid Bi₂Te₃ from the Materials Project", "solid BiSiTe₃ from OQMD"]}}, "bader_charges": {"method": "Bader's partition of r²SCAN+rVV10's density in our DFT code, on VASP's structures and spins, in units of e. They are usually much smaller than formal charges.", "by_the_cell's_charge": {"+1": {"guest": 0.73, "atom_that_it_replaces": 0.77, "nearest_neighbours": [{"element": "Te", "count": 4, "mean_charge": -0.4, "in_the_perfect_crystal": -0.45}]}, "−1": {"guest": 0.45, "atom_that_it_replaces": 0.77, "nearest_neighbours": [{"element": "Te", "count": 6, "mean_charge": -0.48, "in_the_perfect_crystal": -0.5}]}}}, "second_code": {"method": "Our DFT code repeated the stable states in r²SCAN+rVV10 as single points on VASP's structures and spins, with its own PAW files and its own energies of the elements. It then searched each for a lower electronic state, with the spin free and the atoms held. The structures, the band edges, any change in a larger supercell and any hydrogen-like estimate are taken from the first calculation, so those aren't checked.", "levels_above_valence_band": {"(+1/−1)": {"VASP_eV": 0.07, "dft_eV": 0.08, "difference_as_percent_of_the_gap": 2.8}}, "formation_energy_from_the_elements_in_mid_gap": {"VASP_eV": 1.1, "dft_eV": 1.1, "difference_as_percent": 0.4}, "search_by_charge": {"+1": "It found no state more than 0.05 eV lower.", "−1": "It found no state more than 0.05 eV lower."}}}, "HSE06": {"method": {"name": "HSE06 supercell at one k-point, with the atoms relaxed from where r²SCAN+rVV10 left them after a search in PBEsol, and corrected for its size, with r²SCAN+rVV10's changes of energy in a larger supercell of 100 atoms at four k-points", "program": "Our DFT code, after the semilocal runs in VASP 6.6.1, with our own scripts for the search, the relaxations and the size correction", "known_error": "As it's run here, 22 levels of single acceptors were 0.12 eV from measured ones on average, or 29% of their mean depth. It gave no value for 2 more, which may be the harder ones. For impurities of all sorts it missed our pass mark in Ge, since it lacked over a fifth of the levels and it often mistook the change from one guest to another: 30 levels were 24% of the gap off on average, and mostly too high. The tests of the method as it's run here weren't blind: the calculation, and our rules for which values count, were refined after results on those cases had been seen, though nothing was fitted to them."}, "values": {"host_band_gap_eV": 0.63, "stable_charges": [1, -1], "transition_levels": [{"charges": "+1/-1", "above_valence_band_eV": 0.15, "below_conduction_band_eV": 0.48}]}}, "DD-RSH-CAM": {"method": {"name": "DD-RSH-CAM supercell at one k-point, with the atoms relaxed from where r²SCAN+rVV10 left them after a search in PBEsol, and corrected for its size, with r²SCAN+rVV10's changes of energy in a larger supercell of 100 atoms at four k-points", "program": "Our DFT code, after the semilocal runs in VASP 6.6.1, with our own scripts for the search, the relaxations and the size correction", "known_error": "As it's run here, 20 levels of single acceptors were 0.53 eV from measured ones on average, or 122% of their mean depth, and mostly too deep. We count that as a miss. It gave no value for 4 more, which may be the harder ones. For impurities of all sorts it missed our pass mark in Ge, since it lacked over a fifth of the levels and it often mistook the change from one guest to another: 30 levels were 23% of the gap off on average, and mostly too high. The tests of the method as it's run here weren't blind: the calculation, and our rules for which values count, were refined after results on those cases had been seen, though nothing was fitted to them."}, "values": {"host_band_gap_eV": 0.47, "stable_charges": [0, -1], "transition_levels": [{"charges": "0/-1", "rests_on": "a hydrogen-like model with r²SCAN's band mass", "above_valence_band_eV": 0.0, "below_conduction_band_eV": 0.47, "kind": "shallow acceptor"}]}}}, "agreement": "The functionals r²SCAN+rVV10, HSE06 and DD-RSH-CAM agree that this defect can turn negative (an acceptor level), but not on whether it can also turn positive (a donor level): in r²SCAN+rVV10 and HSE06 it is stable at a charge of +1 and −1; in DD-RSH-CAM at 0 and −1. A level counts here however deep it is, and needn't dope the crystal. Further charges may be stable in r²SCAN+rVV10. The one level that can be compared is (+1/−1): r²SCAN+rVV10 and HSE06 put it 12% and 24% of the way up their gaps, and differ by 12% of the gap. These results aren't independent: the hybrids start from r²SCAN+rVV10's structures and spins, or from each other's, and try no other charge, and r²SCAN+rVV10 takes HSE06's band edges.", "formation_energy_from_the_elements_in_mid_gap": {"about": "The guest comes from its element at 0 K, and any atom that it replaces returns to its own, so no compound limits their chemical potentials. The Fermi level is in the middle of HSE06's gap, and each method has its own lowest charge there. The elements have r²SCAN's structures and magnetic orders in each method, but for weak moments and moves worth under 0.05 eV, and any change that r²SCAN found in a larger supercell is added in each. Unless it's noted otherwise, the r²SCAN and rev-vdW-DF2 values are VASP's, shifted by our DFT code's difference from it on single points in r²SCAN. The HSE06 value comes from the same code and supercells as its levels, with no dispersion forces. The rev-vdW-DF2 value comes from single points in VASP on r²SCAN's structures and spins, at each charge within 0.5 eV of the lowest in r²SCAN. HSE06's and rev-vdW-DF2's formation energies haven't been checked against measurements.", "r²SCAN+rVV10": {"program": "VASP, shifted towards our DFT code", "charge": -1, "energy_eV": 1.1}, "HSE06": {"program": "our DFT code", "charge": -1, "energy_eV": 1.02, "by_charge_with_fermi_level_at_valence_band_top_eV": {"+1": 1.04, "−1": 1.34}}, "rev-vdW-DF2": {"program": "VASP, shifted towards our DFT code", "charge": -1, "energy_eV": 0.86}, "agreement": {"on_the_sign": "they agree", "spread_eV": 0.24, "spread_as_percent_of_the_mean_size": 24}}, "explaining_quantities": {"about": "These are for the first supercell, and the charges that came out stable, except those whose energy is only an estimate. Each functional relaxes from the last one's structure, and stops once it's predicted to gain under 8 meV more (16 in r²SCAN, after its first step), so distances may be a few hundredths of an Å off its own minimum, or still the last one's. One k-point can split bonds that should be equal, by as much as 6% for a soft centre in a narrow gap, and so a splitting of that size doesn't show a real distortion. A guest's move off its site may be false too. Orbitals are Kohn–Sham ones at the supercell's one k-point, which misses the band edges, and count from that functional's own valence-band top with no correction for the cell's charge, so they aren't transition levels. The nearest atoms needn't all be bonded.", "host_band_edges_on_r²SCAN+rVV10's_structure_with_the_mean_potentials_aligned": {"r²SCAN+rVV10": {"valence_band_top_eV": 0.0, "conduction_band_bottom_eV": 0.44}, "HSE06": {"valence_band_top_eV": -0.16, "conduction_band_bottom_eV": 0.44}}, "host_static_permittivity_in_r²SCAN_principal_values": [27.1, 157.0, 159.9], "r²SCAN+rVV10": {"moments_and_shares": "within VASP's atomic spheres", "nearest_atoms_of_the_replaced_atom_Å": {"Te": [3.05, 3.06, 3.09, 3.22, 3.22, 3.24]}, "by_charge": {"+1": {"nearest_atoms_Å": {"Te": [2.56, 2.56, 2.58, 2.65, 3.84, 3.85]}, "guest_off_its_site_Å": 0.7, "largest_move_of_a_host_atom_Å": 0.7, "the_cell's_moment_μB": 0, "highest_filled_orbital": {"eV": -0.3, "percent_on_the_guest": 0}, "lowest_empty_orbital": {"eV": 0.51, "percent_on_the_guest": 15}}, "-1": {"nearest_atoms_Å": {"Te": [2.78, 2.79, 2.82, 3.12, 3.15, 3.19]}, "guest_off_its_site_Å": 0.01, "largest_move_of_a_host_atom_Å": 0.28, "the_cell's_moment_μB": 0, "highest_filled_orbital": {"eV": -0.13, "percent_on_the_guest": 9}, "lowest_empty_orbital": {"eV": 0.62, "percent_on_the_guest": 1}}}}, "HSE06": {"moments_and_shares": "Hirshfeld's and Voronoi's, in our DFT code", "nearest_atoms_of_the_replaced_atom_Å": {"Te": [3.04, 3.06, 3.08, 3.21, 3.21, 3.23]}, "by_charge": {"+1": {"nearest_atoms_Å": {"Te": [2.53, 2.55, 2.55, 2.56, 3.93], "Sb": [3.92]}, "guest_off_its_site_Å": 0.8, "largest_move_of_a_host_atom_Å": 0.76, "the_cell's_moment_μB": 0, "highest_filled_orbital": {"eV": -0.28, "percent_on_the_guest": 1}, "lowest_empty_orbital": {"eV": 0.91, "percent_on_the_guest": 2}}, "-1": {"nearest_atoms_Å": {"Te": [2.75, 2.77, 2.81, 3.12, 3.15, 3.2]}, "guest_off_its_site_Å": 0.02, "largest_move_of_a_host_atom_Å": 0.29, "the_cell's_moment_μB": 0, "highest_filled_orbital": {"eV": -0.12, "percent_on_the_guest": 9}, "lowest_empty_orbital": {"eV": 0.89, "percent_on_the_guest": 2}}}}, "DD-RSH-CAM": {"moments_and_shares": "Hirshfeld's and Voronoi's, in our DFT code", "nearest_atoms_of_the_replaced_atom_Å": {"Te": [3.05, 3.06, 3.09, 3.22, 3.22, 3.24]}, "by_charge": {"-1": {"nearest_atoms_Å": {"Te": [2.76, 2.77, 2.81, 3.12, 3.15, 3.2]}, "guest_off_its_site_Å": 0.02, "largest_move_of_a_host_atom_Å": 0.3, "the_cell's_moment_μB": 0, "highest_filled_orbital": {"eV": -0.16, "percent_on_the_guest": 8}, "lowest_empty_orbital": {"eV": 0.71, "percent_on_the_guest": 2}}}}}, "structure": {"host": {"relaxed_in": "r²SCAN+rVV10", "relaxed_by": "our DFT code", "cell": {"a": 7.526, "b": 4.339, "c": 10.692, "beta": 103.61}, "sites": [["Bi", "2m", 0.3967, 0, 0.1951], ["Sb", "2n", 0.1013, 0.5, 0.8084], ["Te", "1a", 0, 0, 0], ["Te", "1e", 0.5, 0.5, 0], ["Te", "2m", 0.2064, 0, 0.646], ["Te", "2n", 0.2771, 0.5, 0.3604]], "starting_structure": "an ordered model of a disordered alloy, made by putting other elements into a structure from the Materials Project or the Crystallography Open Database and relaxing it with the learned potential PET-OMat"}, "defect_in_r²SCAN+rVV10": {"supercell_vectors_Å": [[-7.526, 8.678, 0.004], [5.016, 4.339, 10.388], [2.51, 8.678, -10.393]], "the_16_nearest_atoms_from_the_guest_by_charge_Å": {"+1": [["Te", 2.24, -0.42, 1.16], ["Te", -1.45, 1.71, 1.23], ["Te", -1.28, -2.09, 0.8], ["Te", 0.73, 1.33, -2.17], ["Te", 0.99, -2.61, -2.64], ["Te", -2.76, -0.42, -2.65], ["Sb", 3.51, 1.8, -0.51], ["Bi", -0.24, 3.97, -0.5], ["Sb", -4.02, 1.71, -0.64], ["Sb", 3.52, -2.65, -0.7], ["Te", 1.03, 1.71, 4.08], ["Bi", -0.19, -4.68, -0.61], ["Te", 2.35, 3.94, 1.16], ["Sb", -4.04, -2.47, -0.74], ["Te", 0.94, -2.69, 4.15], ["Te", -2.87, -0.41, 4.15]], "-1": [["Te", -1.15, 1.96, 1.6], ["Te", -1.16, -1.98, 1.59], ["Te", 2.37, -0.03, 1.53], ["Te", -2.4, -0.03, -2.0], ["Te", 1.23, 2.09, -2.0], ["Te", 1.22, -2.14, -2.03], ["Sb", -3.68, 2.12, -0.05], ["Sb", -3.67, -2.14, -0.06], ["Sb", 3.71, 2.13, -0.08], ["Bi", 0.0, 4.29, -0.01], ["Bi", 0.04, -4.29, -0.01], ["Sb", 3.72, -2.17, -0.06], ["Sb", -1.29, 2.14, -4.04], ["Sb", -1.26, -2.21, -4.04], ["Bi", 2.53, -0.03, -4.07], ["Te", -4.9, -0.03, 1.66]]}}}, "notes": {"on all the methods": ["Charges from +1 to −1 were calculated, in a supercell of 50 atoms whose images lie 11.5 Å apart. There, at one mean-value k-point, away from Γ, VASP relaxed 44 defect structures with PBEsol, and then, with r²SCAN+rVV10, the best at each charge that the defect held. A relaxation stops, often at its first step in the second functional, once it is predicted to gain under 4 meV more in the first or 8 meV in the second (16 after its first step), and that gain is counted. One that runs out of steps may have up to 50 meV left. The size correction (after Kumagai and Oba) uses a static permittivity of 27 to 160 by axis. Across a direct gap of only 0.47 eV that permittivity may be too large, and so the correction too small. It may also be unconverged. Of the structures in PBEsol, 20 began from random distortions, at charges of +1, 0 and −1. Where PBEsol left other forms near the best there, the lowest few were relaxed in r²SCAN+rVV10 too. Last, two in PBEsol began from the best structure of a nearby charge. That stage, with its finds carried to nearby charges, lowered the first supercell's own state by 0.41 eV at +1. Since the first supercell's size can decide between close structures, one more of them, at a charge of +1, was relaxed in r²SCAN+rVV10 in a larger one too. No clearly lower state came of that.", "Only the nearest neighbours are listed, so longer bonds may be left out.", "Every value leaves out spin–orbit coupling, which in r²SCAN+rVV10 narrows the host's gap by 0.35 eV (78%).", "The host was relaxed with its symmetry kept. On a coarser k-mesh that both codes took, VASP's gap with the supercell's PAW files differs from our DFT code's in HSE06 by −0.069 eV (−11.4%), and in DD-RSH-CAM by −0.055 eV (−11.9%). The conduction-band bottom is set by our DFT code's gap, so depths below it from VASP's cells would change by as much against VASP's own.", "DD-RSH-CAM's share of exact exchange comes from the electronic permittivity in r²SCAN, and wasn't made self-consistent. Fitted to the screening in the random-phase approximation on r²SCAN's bands, its inverse range is 1.17 Å⁻¹.", "Spin–orbit coupling closes the host's gap in r²SCAN, or nearly does, and may invert its bands, so that gap's change may understate how far the edges move.", "The search can still miss a lower structure. In 91 settled defects of a random sample, twelve further random starting structures at each charge that they held lowered the least energy at some Fermi level by over 0.1 eV in 11, in r²SCAN's first supercell. The median of those falls was 0.4 eV (17% of the gap), and the largest 1.9 eV. Counting unstable charges too, 27 of 424 states fell by over 0.1 eV. This record's values include no such further random structures.", "At a charge of +1, the stage with random starts replaced the search's earlier state, for a gain of under 0.5 eV. That earlier state may not have gone on to any larger supercell or hybrid, where it could be the lower. ", "To scale any error here, 0.1 eV is 17% of this crystal's gap in HSE06. The tests and other runs of ours that the methods' notes cite mostly used earlier builds of the programs."], "on r²SCAN+rVV10": ["Aligned by the mean electrostatic potential, HSE06's valence-band top lies 0.16 eV below r²SCAN+rVV10's, and its conduction-band bottom 0.01 eV above r²SCAN+rVV10's, whose gap is 0.44 eV with the supercell's settings. Unless it is said below, a deep level stays put while those edges move, so its depth changes by that edge's shift.", "With r²SCAN+rVV10, VASP also relaxed the states that are stable or nearly so in a larger supercell, of 100 atoms whose images lie 15.1 Å apart, and corrected them likewise. That changed their energies by +0.11 eV at +1, +0.03 eV at 0 and 0.00 eV at −1. In that cell they and the perfect crystal were last relaxed with four k-points in place of one, which by itself changed their energies by up to 0.02 eV, except that a state with a trapped or a widely spread carrier kept one, and takes that change from a state without it. The results include those changes, while the structures are the first cell's. Any other charge takes the change of the nearest one that was repeated. Counting from the valence-band top, the first cell alone gave (+1/−1) at 0.12 eV.", "The level (+1/−1) takes more than one electron at once, but there the charge 0 lies 0.06 eV higher by a hydrogen-like estimate, so near that a negative U isn't shown.", "At a charge of −1, it has 6 Te at 2.78 to 3.19 Å, where Bi had 6 Te at 3.06 to 3.23 Å. At a charge of +1, it has 4 Te at 2.56 to 2.65 Å, where Bi had 6 Te at 3.06 to 3.23 Å (of which 2 Te are now 3.85 Å away), and lies 0.7 Å off the site.", "These energies put the crystal 2 meV per atom above its competing phases of other formulas, which is within the functional's error, so it is taken as level with them, which narrows the chemical potentials' range or fixes them.", "The level (+1/−1) lies so near the valence-band top that the charge +1 may not be stable.", "The chemical potentials rest on energies at 0 K in r²SCAN+rVV10, by our DFT code, of the elements, the host and any competing phases, each relaxed within its symmetry and searched for lower magnetic states in small cells. Those phases were picked from lists of known and predicted crystals by earlier calculations and learned potentials' estimates, so one may have been missed. Unmeasured cells that seem to be only the host with a little of the guest weren't counted.", "The formation energy depends only on the difference between the two chemical potentials, and other pairs may give the same.", "The potentials depend on a compound of which our lists have no measured structure. If it isn't really so stable, the defect would usually cost less."], "on HSE06": ["Our DFT code then relaxed the perfect cell and three of the defect's structures in HSE06, on the same lattice but without dispersion forces. The perfect cell's atoms moved by up to 0.05 Å, which gained 0.05 eV, and the defect's structures were given the same moves beforehand. The valence-band top and the gap of 0.63 eV are HSE06's by our DFT code for the crystal's own cell, whose atoms were relaxed likewise, but on a k-mesh and with its symmetry kept. That widened the gap by 0.03 eV.", "At each structure's end our DFT code searched for a lower electronic state, with the net spin free. The atoms were held in that search, so it can miss a state that is lower only once they have moved. For the states that count it found none more than 0.03 eV lower.", "With r²SCAN+rVV10, VASP also relaxed the states that are stable or nearly so in a larger supercell, of 100 atoms whose images lie 15.1 Å apart, and corrected them likewise. That changed their energies by +0.11 eV at +1, +0.03 eV at 0 and 0.00 eV at −1. In that cell they and the perfect crystal were last relaxed with four k-points in place of one, which by itself changed their energies by up to 0.02 eV, except that a state with a trapped or a widely spread carrier kept one, and takes that change from a state without it. HSE06 wasn't run in that cell, and its energies at those charges are given the same changes. Any other charge takes the change of the nearest one that was repeated.", "As the Fermi level rises through the gap, the defect's charge goes from +1 to −1. (+1/−1) lies 0.15 eV above the valence-band top and 0.48 eV below the conduction-band bottom. It takes more than one electron at once (negative U), and there the charge 0 lies 0.14 eV higher.", "Counting from the valence-band top, the study from r²SCAN+rVV10's energies, in HSE06's gap of 0.60 eV on r²SCAN's structure, has (+1/−1) at 0.06 eV.", "At a charge of −1, it has 6 Te at 2.75 to 3.20 Å, where Bi had 6 Te at 3.06 to 3.22 Å. At a charge of +1, it has 4 Te at 2.53 to 2.56 Å, where Bi had 6 Te at 3.06 to 3.22 Å (of which 2 Te are now 3.93 to 3.96 Å away), and lies 0.8 Å off the site, and 2 Te atoms have moved 0.7 to 0.8 Å towards the defect's site.", "The defect's own relaxation in HSE06 gained 0.07 eV at +1, 0.03 eV at 0 and 0.02 eV at −1."], "on DD-RSH-CAM": ["Our DFT code then relaxed the perfect cell and three of the defect's structures in DD-RSH-CAM, on the same lattice but without dispersion forces. The perfect cell's atoms moved by up to 0.02 Å, which gained 0.00 eV, and the defect's structures were given the same moves beforehand. The valence-band top and the gap of 0.47 eV are DD-RSH-CAM's by our DFT code for the crystal's own cell, whose atoms were relaxed likewise, but on a k-mesh and with its symmetry kept. That widened the gap by 0.01 eV. DD-RSH-CAM's share of exact exchange falls from 100% at short range to 3% at long range, which is the inverse of the crystal's electronic permittivity, and is half way between at 0.4 Å.", "At each structure's end our DFT code searched for a lower electronic state, with the net spin free. The atoms were held in that search, so it can miss a state that is lower only once they have moved. For the states that count it found none more than 0.03 eV lower.", "With r²SCAN+rVV10, VASP also relaxed the states that are stable or nearly so in a larger supercell, of 100 atoms whose images lie 15.1 Å apart, and corrected them likewise. That changed their energies by +0.11 eV at +1, +0.03 eV at 0 and 0.00 eV at −1. In that cell they and the perfect crystal were last relaxed with four k-points in place of one, which by itself changed their energies by up to 0.02 eV, except that a state with a trapped or a widely spread carrier kept one, and takes that change from a state without it. DD-RSH-CAM wasn't run in that cell, and its energies at those charges are given the same changes. Any other charge takes the change of the nearest one that was repeated.", "As the Fermi level rises through the gap, the defect's charge goes from 0 to −1. (0/−1) is shallow: no deeper state of its hole was found, and a hydrogen-like model with a calculated band mass of 0.17 free-electron masses binds it by under 0.01 eV. No positive state was found to be stable in the gap (though the crossing (+1/−1) lies only 0.03 eV inside the valence band).", "Counting from the valence-band top, the study from r²SCAN+rVV10's energies, in HSE06's gap of 0.6 eV, has (+1/−1) at 0.06 eV. That puts (+1/−1) 0.54 eV below HSE06's conduction-band bottom.", "At a charge of −1, it has 6 Te at 2.76 to 3.20 Å, where Bi had 6 Te at 3.06 to 3.23 Å.", "At a charge of +1 it can rearrange, but the best such structure that was found misses being stable by 0.06 eV where it comes nearest: it has 4 Te at 2.55 to 2.60 Å, where Bi had 6 Te at 3.06 to 3.23 Å (of which 2 Te are now 3.88 Å away), and lies 0.7 Å off the site, and 2 Te atoms have moved 0.7 Å towards the defect's site.", "The defect's own relaxation in DD-RSH-CAM gained 0.03 eV at +1, 0.02 eV at 0 and 0.01 eV at −1.", "A shallow level's depth isn't the hybrid's own, since the model takes the mass and permittivity that the study in r²SCAN used."]}, "run_times": ["HSE06 single point, with a search for lower states, in our DFT code (50 atoms): 13 s on one H100.", "HSE06 relaxation, with a search for lower states, in our DFT code, 4 runs (50 atoms): 161 to 968 s each on 8 vCPUs (AMD EPYC, Intel Xeon).", "HSE06 band edges of the host in our DFT code (10 atoms): 12 s on 16 vCPUs (AMD EPYC).", "HSE06 relaxation of the host's own cell in our DFT code (10 atoms): 47 s on 8 vCPUs (AMD EPYC).", "HSE06 band edges of the host in our DFT code (10 atoms): 24 s on 8 vCPUs (AMD EPYC).", "DD-RSH-CAM single point, with a search for lower states, in our DFT code (50 atoms): 219 s on 8 vCPUs (AMD EPYC).", "DD-RSH-CAM relaxation, with a search for lower states, in our DFT code, 4 runs (50 atoms): 155 to 1,086 s each on 8 vCPUs (AMD EPYC, Intel Xeon).", "DD-RSH-CAM band edges of the host in our DFT code (10 atoms): 14 s on 16 vCPUs (AMD EPYC).", "DD-RSH-CAM relaxation of the host's own cell in our DFT code (10 atoms): 58 s on 8 vCPUs (AMD EPYC).", "DD-RSH-CAM band edges of the host in our DFT code (10 atoms): 74 s on 8 vCPUs (Intel Xeon).", "HSE06 single point of a reference in our DFT code, 2 runs (2 atoms): 7 to 16 s each on 8 vCPUs (AMD EPYC).", "r²SCAN+rVV10 single point, with a search for lower states, in our DFT code, 3 runs (50 atoms): 52 to 141 s each on 8 vCPUs (AMD EPYC, Intel Xeon).", "r²SCAN+rVV10 single point of a reference in our DFT code, 2 runs (2 atoms): 6 to 7 s each on 8 vCPUs (Intel Xeon)."]}